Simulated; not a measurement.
{"material": "amorphous Al₁O₀.₆N₀.₆ on 4H-SiC", "family": "amorphous insulators on GaN and silicon carbide", "design": {"channel": "4H-SiC", "host": "Al", "guest": null, "share": 0.1, "nitrogen": 0.5}, "what": "one cell of amorphous Al₁O₀.₆N₀.₆", "formula": "Al60N36O36", "method": "Quenched from the melt with the learned potential PET-MAD, which also gave the vibrations, and relaxed with its cell in r²SCAN (our DFT code). The gap with vibrations is from one snapshot, so its difference from the gap at rest is noisy. A gap is at Γ. It passes over one filled level for every 20 anions, and up to as many empty ones that are spread over fewer than ten atoms. Our DFT code is version 0.2.0, and VASP is version 6.6.1, in our patched build r10. PET-MAD gives forces in two ways, as the gradient of its energy and by a quicker direct prediction, which needn't agree with it. This cell was quenched with the gradient, and the glasses in the method's own check against measurements with the direct forces. The optical permittivity is from r²SCAN in VASP.", "check_against_measurements": {"summary": "Barriers for holes were compared with 18 photoemission values from three groups, mostly of simple oxides on GaN. A change of insulator within one group's values was 0.63 eV off, against 1.03 eV for predicting no change, but among the metal oxides alone it was hardly better than predicting no change. Barriers for electrons failed the same check (1.6 eV off, no better than no change), and oxynitrides, the interface's own dipole and the other properties are unchecked.", "properties": {"barrier for holes": {"bar": "missed, with an error in a change of 0.63 eV, where 0.5 was allowed and predicting no change gives 1.03", "least_change_taken_as_resolved": "0.65 eV"}}, "failed": {"barrier for electrons": "an error in a change of 1.63 eV, against a bar of 0.50 and 1.60 for predicting no change"}}, "known_limit": "Against 12 measured cases on GaN and SiC, ten of this method's conduction edges were within about 0.8 eV, as often high as low. MgO's was about 3 eV too low, and that of an oxide of Al and Ti 1.5 eV too high. So a change in the barrier for electrons between insulators was no better than predicting none.", "caveats": ["By our own rule, a cell is partly crystallised if its cations' strongest Bragg peak is over half a perfect crystal's. Glassy ones have 0.15 to 0.4 of it, and some lie between.", "The hybrid's gaps of these glasses can miss those of real films by about 2 eV either way. Silica's is 9.9 eV against a measured 8.9 (Afanas'ev and Stesmans, 2000), and MgO's barriers on GaN are 2.3 eV for holes and 0.1 for electrons, against a measured 1.2 and 2.8 (Supardan and colleagues, 2019)."], "quench_ps": 13.8, "partly_crystallised": false, "density_g_cm3": 3.13, "optical_permittivity_zz": 3.66, "gap_ev": {"r2scan": 3.434, "hse06": 4.256, "dielectric_dependent_pbe0": 5.192, "dielectric_dependent_pbe0_with_vibrations": 4.935}, "cations": {"Al": {"anions_around": 4.133, "median_bond_angstrom": 1.859}}, "largest_force_left_ev_angstrom": 0.037, "structure_from_learned_potential": {"lattice_angstrom": [[11.273, 0.0, 0.0], [0.0, 11.273, 0.0], [0.0, 0.0, 11.273]], "sites_fractional": [["O", 0.2618, 0.2997, 0.8198], ["Al", 0.8734, 0.1709, 0.2265], ["Al", 0.5855, 0.584, 0.6764], ["Al", 0.6557, 0.05, 0.1004], ["N", 0.1017, 0.1953, 0.68], ["N", 0.5888, 0.9637, 0.2224], ["N", 0.7141, 0.3, 0.6824], ["O", 0.4743, 0.2688, 0.2567], ["Al", 0.5944, 0.0205, 0.6066], ["N", 0.3393, 0.0694, 0.1289], ["Al", 0.7135, 0.9781, 0.3404], ["O", 0.1987, 0.2806, 0.0579], ["N", 0.8721, 0.4545, 0.5698], ["Al", 0.8981, 0.7279, 0.0189], ["N", 0.9265, 0.8007, 0.8167], ["N", 0.8763, 0.077, 0.7992], ["Al", 0.1767, 0.6385, 0.9664], ["Al", 0.8567, 0.7056, 0.3062], ["Al", 0.333, 0.2296, 0.1467], ["O", 0.3172, 0.0852, 0.6277], ["O", 0.736, 0.8071, 0.2908], ["O", 0.9366, 0.3771, 0.0977], ["Al", 0.2096, 0.5596, 0.7576], ["O", 0.8099, 0.7411, 0.5101], ["O", 0.1748, 0.6999, 0.8186], ["Al", 0.1139, 0.3166, 0.7749], ["N", 0.0847, 0.3837, 0.4799], ["N", 0.8171, 0.4368, 0.891], ["Al", 0.5678, 0.7296, 0.9523], ["Al", 0.2142, 0.0916, 0.3335], ["Al", 0.0646, 0.2086, 0.0119], ["Al", 0.3995, 0.8835, 0.469], ["O", 0.6872, 0.9459, 0.4959], ["Al", 0.1923, 0.9646, 0.8709], ["Al", 0.7096, 0.5289, 0.9801], ["N", 0.5484, 0.1822, 0.5603], ["Al", 0.9519, 0.0587, 0.4529], ["Al", 0.9565, 0.793, 0.5052], ["N", 0.351, 0.4841, 0.1867], ["Al", 0.5341, 0.2218, 0.9437], ["O", 0.0256, 0.3101, 0.9008], ["N", 0.6081, 0.6239, 0.5235], ["Al", 0.9773, 0.4661, 0.8926], ["Al", 0.2041, 0.6899, 0.5167], ["Al", 0.332, 0.1716, 0.7608], ["O", 0.1443, 0.9185, 0.7259], ["O", 0.4158, 0.4795, 0.4281], ["Al", 0.981, 0.5215, 0.1307], ["N", 0.2728, 0.8809, 0.9926], ["Al", 0.7738, 0.5863, 0.5301], ["O", 0.9511, 0.2805, 0.3151], ["O", 0.3262, 0.8524, 0.2424], ["O", 0.9385, 0.9411, 0.579], ["Al", 0.9764, 0.9167, 0.235], ["N", 0.8765, 0.0272, 0.3062], ["Al", 0.8508, 0.9235, 0.7306], ["Al", 0.6448, 0.9751, 0.8795], ["Al", 0.1955, 0.9899, 0.0968], ["Al", 0.4852, 0.5617, 0.1324], ["Al", 0.711, 0.4863, 0.2737], ["O", 0.3201, 0.0557, 0.8583], ["Al", 0.4, 0.1537, 0.5071], ["O", 0.2185, 0.6647, 0.3603], ["O", 0.7212, 0.1941, 0.1637], ["N", 0.0547, 0.6845, 0.5892], ["O", 0.0943, 0.4894, 0.2357], ["N", 0.0733, 0.4718, 0.7447], ["O", 0.8884, 0.646, 0.1621], ["N", 0.4941, 0.8893, 0.6052], ["Al", 0.4468, 0.5324, 0.8484], ["Al", 0.624, 0.2411, 0.2845], ["O", 0.3169, 0.2953, 0.5487], ["N", 0.2403, 0.2633, 0.2962], ["Al", 0.1579, 0.2447, 0.5364], ["O", 0.2724, 0.569, 0.6094], ["Al", 0.2907, 0.3665, 0.9617], ["O", 0.942, 0.8733, 0.0808], ["O", 0.2185, 0.6776, 0.1124], ["N", 0.4826, 0.45, 0.6957], ["N", 0.5464, 0.0716, 0.9868], ["N", 0.488, 0.7278, 0.0946], ["N", 0.8741, 0.1832, 0.5336], ["N", 0.9966, 0.7943, 0.3456], ["N", 0.5876, 0.5863, 0.2564], ["O", 0.6928, 0.3559, 0.3673], ["Al", 0.779, 0.7186, 0.8021], ["N", 0.1298, 0.9745, 0.2438], ["Al", 0.7072, 0.2253, 0.513], ["N", 0.2901, 0.5209, 0.9015], ["Al", 0.4038, 0.9959, 0.9793], ["Al", 0.0639, 0.774, 0.737], ["Al", 0.3738, 0.3802, 0.3088], ["O", 0.6934, 0.2468, 0.9329], ["N", 0.7447, 0.5908, 0.7088], ["O", 0.9245, 0.1552, 0.0751], ["Al", 0.227, 0.575, 0.2316], ["O", 0.4202, 0.2982, 0.0209], ["N", 0.0214, 0.5929, 0.9869], ["O", 0.5155, 0.8769, 0.8949], ["O", 0.8154, 0.5638, 0.3635], ["N", 0.2373, 0.8509, 0.495], ["Al", 0.1931, 0.9881, 0.5845], ["Al", 0.3361, 0.783, 0.1028], ["Al", 0.0995, 0.3521, 0.3156], ["O", 0.682, 0.1352, 0.3795], ["Al", 0.3708, 0.4465, 0.5742], ["O", 0.7199, 0.4385, 0.116], ["Al", 0.9226, 0.0109, 0.9778], ["Al", 0.5526, 0.298, 0.6828], ["Al", 0.7448, 0.1833, 0.794], ["N", 0.5016, 0.7822, 0.3854], ["N", 0.6998, 0.8577, 0.7572], ["N", 0.7354, 0.6905, 0.9634], ["Al", 0.4253, 0.989, 0.2471], ["Al", 0.7932, 0.438, 0.7217], ["Al", 0.9251, 0.3313, 0.473], ["N", 0.3703, 0.0414, 0.3927], ["Al", 0.0252, 0.5088, 0.5904], ["N", 0.0919, 0.0481, 0.9723], ["Al", 0.5833, 0.7787, 0.2374], ["Al", 0.9549, 0.1421, 0.6737], ["Al", 0.5327, 0.8215, 0.7427], ["N", 0.1182, 0.0929, 0.4686], ["Al", 0.6297, 0.7937, 0.5012], ["Al", 0.1819, 0.8309, 0.3301], ["O", 0.545, 0.5174, 0.9781], ["O", 0.6391, 0.073, 0.7522], ["Al", 0.8027, 0.3266, 0.028], ["Al", 0.5108, 0.6129, 0.3963], ["O", 0.7601, 0.9892, 0.9939], ["O", 0.4744, 0.2303, 0.7985], ["N", 0.511, 0.6716, 0.7982]]}, "structure_after_r2scan": {"lattice_angstrom": [[11.331, -0.068, 0.03], [-0.068, 11.133, -0.276], [0.03, -0.276, 11.359]], "sites_fractional": [["O", 0.26, 0.2931, 0.8253], ["Al", 0.8731, 0.1696, 0.2221], ["Al", 0.5867, 0.5853, 0.6744], ["Al", 0.6571, 0.0463, 0.1026], ["N", 0.0993, 0.1866, 0.6748], ["N", 0.5881, 0.9615, 0.2224], ["N", 0.714, 0.2989, 0.6817], ["O", 0.4762, 0.266, 0.2536], ["Al", 0.5858, 0.0228, 0.6132], ["N", 0.3409, 0.0637, 0.1283], ["Al", 0.7122, 0.9775, 0.3425], ["O", 0.1976, 0.2771, 0.0574], ["N", 0.8718, 0.4575, 0.5664], ["Al", 0.8922, 0.7183, 0.0338], ["N", 0.9245, 0.8088, 0.8087], ["N", 0.8715, 0.0822, 0.7926], ["Al", 0.1734, 0.6471, 0.9684], ["Al", 0.8535, 0.7105, 0.3218], ["Al", 0.3307, 0.2267, 0.1425], ["O", 0.3177, 0.0895, 0.6319], ["O", 0.7333, 0.8091, 0.297], ["O", 0.931, 0.3747, 0.1002], ["Al", 0.2087, 0.5585, 0.7583], ["O", 0.8255, 0.7417, 0.505], ["O", 0.1658, 0.6996, 0.8211], ["Al", 0.1147, 0.3087, 0.7762], ["N", 0.0847, 0.3841, 0.4798], ["N", 0.8207, 0.4388, 0.8848], ["Al", 0.5682, 0.7324, 0.9525], ["Al", 0.2178, 0.0935, 0.3305], ["Al", 0.0645, 0.203, 0.0091], ["Al", 0.3928, 0.8874, 0.4692], ["O", 0.6817, 0.9497, 0.4995], ["Al", 0.1996, 0.9561, 0.8704], ["Al", 0.7067, 0.5295, 0.9707], ["N", 0.546, 0.1793, 0.5659], ["Al", 0.9566, 0.063, 0.4424], ["Al", 0.9689, 0.7977, 0.507], ["N", 0.3527, 0.481, 0.1833], ["Al", 0.537, 0.2258, 0.9496], ["O", 0.0287, 0.3094, 0.9036], ["N", 0.6093, 0.6315, 0.5246], ["Al", 0.98, 0.4657, 0.89], ["Al", 0.2064, 0.6916, 0.5169], ["Al", 0.3398, 0.1672, 0.7711], ["O", 0.1484, 0.9168, 0.7252], ["O", 0.417, 0.4813, 0.4264], ["Al", 0.9806, 0.5203, 0.1359], ["N", 0.2735, 0.8696, 0.9903], ["Al", 0.7759, 0.5904, 0.5284], ["O", 0.9542, 0.2783, 0.3133], ["O", 0.3265, 0.8521, 0.2439], ["O", 0.947, 0.9533, 0.5797], ["Al", 0.9783, 0.9145, 0.2349], ["N", 0.8747, 0.0266, 0.3025], ["Al", 0.8464, 0.9255, 0.7286], ["Al", 0.6467, 0.9791, 0.8805], ["Al", 0.1953, 0.9841, 0.0942], ["Al", 0.486, 0.5592, 0.1281], ["Al", 0.7099, 0.4918, 0.265], ["O", 0.3289, 0.0475, 0.8602], ["Al", 0.3974, 0.1566, 0.5119], ["O", 0.2197, 0.6633, 0.3612], ["O", 0.7226, 0.1889, 0.1662], ["N", 0.0587, 0.6844, 0.5893], ["O", 0.0955, 0.486, 0.2348], ["N", 0.0736, 0.4659, 0.7434], ["O", 0.8857, 0.6446, 0.1726], ["N", 0.4891, 0.8873, 0.609], ["Al", 0.4447, 0.5316, 0.8442], ["Al", 0.6246, 0.2407, 0.2859], ["O", 0.3138, 0.2976, 0.5442], ["N", 0.2427, 0.264, 0.2919], ["Al", 0.1548, 0.2475, 0.5364], ["O", 0.2738, 0.5724, 0.6117], ["Al", 0.2892, 0.3695, 0.9675], ["O", 0.9419, 0.8673, 0.0826], ["O", 0.2172, 0.675, 0.1166], ["N", 0.4823, 0.4507, 0.6903], ["N", 0.5499, 0.0756, 0.9918], ["N", 0.4877, 0.7256, 0.0928], ["N", 0.8754, 0.1835, 0.53], ["N", 0.0009, 0.7994, 0.3473], ["N", 0.5858, 0.5915, 0.2528], ["O", 0.6896, 0.3666, 0.3525], ["Al", 0.7797, 0.7228, 0.8049], ["N", 0.1311, 0.9724, 0.2405], ["Al", 0.7093, 0.2144, 0.5234], ["N", 0.2883, 0.5242, 0.9013], ["Al", 0.4092, 0.9914, 0.9818], ["Al", 0.0634, 0.7757, 0.7362], ["Al", 0.3763, 0.3797, 0.3046], ["O", 0.6949, 0.2508, 0.9339], ["N", 0.7436, 0.5921, 0.7082], ["O", 0.9319, 0.1439, 0.0775], ["Al", 0.2286, 0.5723, 0.23], ["O", 0.4162, 0.2962, 0.0223], ["N", 0.0185, 0.5944, 0.9928], ["O", 0.5161, 0.8786, 0.8989], ["O", 0.8119, 0.5645, 0.3637], ["N", 0.2324, 0.8562, 0.4955], ["Al", 0.186, 0.9986, 0.589], ["Al", 0.3367, 0.7797, 0.1043], ["Al", 0.1022, 0.3511, 0.3154], ["O", 0.6804, 0.1391, 0.3823], ["Al", 0.3714, 0.4487, 0.5704], ["O", 0.7169, 0.4468, 0.1053], ["Al", 0.9261, 0.9977, 0.9813], ["Al", 0.5525, 0.2996, 0.6866], ["Al", 0.7452, 0.1874, 0.7932], ["N", 0.4958, 0.7824, 0.3869], ["N", 0.6966, 0.8575, 0.7582], ["N", 0.7359, 0.6931, 0.9645], ["Al", 0.4261, 0.9896, 0.2478], ["Al", 0.7963, 0.44, 0.7162], ["Al", 0.9242, 0.3308, 0.4689], ["N", 0.3702, 0.0434, 0.3936], ["Al", 0.0258, 0.5086, 0.5907], ["N", 0.0951, 0.0389, 0.9691], ["Al", 0.5814, 0.7761, 0.2399], ["Al", 0.9525, 0.1292, 0.6644], ["Al", 0.5303, 0.8216, 0.745], ["N", 0.1207, 0.0953, 0.4622], ["Al", 0.6123, 0.8009, 0.5061], ["Al", 0.1811, 0.8313, 0.3302], ["O", 0.5442, 0.5124, 0.9691], ["O", 0.6346, 0.0755, 0.7568], ["Al", 0.8024, 0.3359, 0.0216], ["Al", 0.5124, 0.6135, 0.3957], ["O", 0.7619, 0.9849, 0.9934], ["O", 0.4782, 0.2376, 0.8056], ["N", 0.5112, 0.6715, 0.7993]]}, "run_times": ["r²SCAN and HSE06 on the channel's crystal in our DFT code (8 atoms): 8 s on 16 vCPUs (Intel Xeon).", "melt and quench of the insulator on the channel with PET-MAD, 10 runs (303 atoms): 832 to 2,089 s each on 16 vCPUs (AMD EPYC, Intel Xeon).", "r²SCAN relaxation of the stack in our DFT code, 10 runs (399 atoms): 154 to 648 s each on 16 vCPUs (AMD EPYC, Intel Xeon).", "melt, quench and vibrations of the glass with PET-MAD, on its energy's gradient, 6 runs (132 atoms): 3,663 to 5,017 s each on 4 vCPUs (Intel Xeon).", "r²SCAN relaxation of the glass in our DFT code, 6 runs (132 atoms): 74 to 415 s each on 16 vCPUs (AMD EPYC, Intel Xeon).", "levels of the glass in our DFT code, once with HSE06 and twice with dielectric-dependent PBE0, 6 runs (132 atoms): 124 to 283 s each on 16 vCPUs (AMD EPYC)."]}